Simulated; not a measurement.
{"formula": "Ca2Ni3IrSn4", "space_group": "P-4m2", "property": "relaxed structure and formation energy", "method": {"name": "r²SCAN", "program": "dft", "known_error": "On magnetic metals in our tests, it missed measured formation enthalpies by 0.08 eV per atom and volumes by 2% on average. Its competing phases and elements may have used any of our builds. Put on one zero, their energies agreed within 0.13 meV per atom in nine of ten, but about one magnetic run in fifty ended in another state."}, "notes": ["A learned potential took the relaxation's first steps, and DFT finished it. No distortion of lower symmetry was looked for, except any that an order of spins or orbitals brings, so the crystal may be unstable against one.", "The values with spin–orbit coupling rest on a further run, with no atom moved and the spins started along c. All the others leave it out.", "The hull is built from a list of measured and predicted phases of these elements, in the same method. Most of those were relaxed by a learned potential and then loosely by DFT, which in a few left the potential's cell as it was.", "In our tests the cohesive energies of 22 transition metals missed by 0.4 eV per atom on average, and a compound carries its elements' errors in proportion.", "The states at the Fermi level are averaged over about 0.1 eV.", "A label such as Ni1 counts that element's sites, in the structure's order.", "The formation energy is relative to fcc Ca, ferromagnetic fcc Ni, fcc Ir and grey Sn.", "Our list of phases has no other structure of this formula, so none was compared.", "r²SCAN puts grey tin, the reference for Sn, about 0.1 eV per atom too far below white tin, the metal (against the real difference in Mehl et al., arXiv:2010.07168). So a metal's formation energy can be about 0.1 eV too high for each Sn atom, as our fit to measured intermetallics also finds, with a wide scatter. That changes its energy above the hull only where elemental Sn is a competing phase."], "caution": "Some of these results are doubtful; see the notes after them.", "structure": {"cell": {"a": 4.34, "c": 10.625}, "sites": [["Ca", "2g", 0, 0.5, 0.2465], ["Ni", "1a", 0, 0, 0], ["Ni", "2g", 0, 0.5, 0.6296], ["Ir", "1b", 0.5, 0.5, 0], ["Sn", "1c", 0.5, 0.5, 0.5], ["Sn", "1d", 0, 0, 0.5], ["Sn", "2g", 0, 0.5, 0.8651]], "relaxed_in": "r²SCAN", "before_relaxation": {"source": "a calculated one from the Alexandria database", "space_group": "P-4m2", "cell": {"a": 4.347, "c": 10.849}, "sites": [["Ca", "2g", 0, 0.5, 0.2486], ["Ni", "1a", 0, 0, 0], ["Ni", "2g", 0, 0.5, 0.6319], ["Ir", "1b", 0.5, 0.5, 0], ["Sn", "1c", 0.5, 0.5, 0.5], ["Sn", "1d", 0, 0, 0.5], ["Sn", "2g", 0, 0.5, 0.8641]]}}, "values": {"formation_energy_eV_per_atom": -0.419, "energy_above_hull_meV_per_atom": 47, "cohesive_energy_eV_per_atom": 4.25, "band_gap_eV": 0.0, "states_at_fermi_level_per_eV_per_atom": 0.45, "unenhanced_sommerfeld_coefficient_mJ_per_K2_per_mol_of_atoms": 1.05, "density_g_per_cm3": 7.66, "volume_Å3_per_atom": 20.01, "magnetic_order": "antiferromagnetic", "kind_of_order_is_decided_in_this_method": false, "net_moment_μB_per_formula_unit": 0.0, "formation_energy_with_spin_orbit_eV_per_atom": -0.415, "band_gap_with_spin_orbit_eV": 0.0, "states_at_fermi_level_with_spin_orbit_per_eV_per_atom": 0.45, "dimensions_of_bonding": 3, "is_polar": false, "nearest_neighbours_Å": {"Ni–Sn": 2.5, "Ir–Sn": 2.6, "Ca–Sn": 3.29}, "neighbours": {"Ca": "8 Sn (4 at 3.29 and 4 at 3.46 Å), 6 Ni (4 at 3.34 and 2 at 3.40 Å) and 2 Ir at 3.40 Å [1 more Sn at 4.05 Å]", "Ni1": "4 Sn at 2.60 Å, 4 Ir at 3.07 Å and 4 Ca at 3.40 Å", "Ni2": "5 Sn (1 at 2.50 and 4 at 2.57 Å) and 4 Ca at 3.34 Å", "Ir": "4 Sn at 2.60 Å, 4 Ni at 3.07 Å and 4 Ca at 3.40 Å", "Sn1 and Sn2": "4 Ni at 2.57 Å, 4 Sn at 3.07 Å and 4 Ca at 3.46 Å [distorted cuboctahedron]", "Sn3": "3 Ni (1 at 2.50 and 2 at 2.60 Å), 2 Ir at 2.60 Å and 4 Ca at 3.29 Å"}, "lowest_mixture_of_other_formulas": [{"formula": "CaNi4Sn2", "space_group": "I4/mcm", "share_of_atoms": 0.42, "formation_energy_eV_per_atom": -0.316, "structure_is_from": "the Materials Project"}, {"formula": "CaIrSn2", "space_group": "Cmcm", "share_of_atoms": 0.4, "formation_energy_eV_per_atom": -0.629, "structure_is_from": "the Materials Project"}, {"formula": "Ni3Sn2", "space_group": "Pnma", "share_of_atoms": 0.1, "formation_energy_eV_per_atom": -0.215, "structure_is_from": "the Materials Project"}, {"formula": "CaSn", "space_group": "Cmcm", "share_of_atoms": 0.08, "formation_energy_eV_per_atom": -0.75, "structure_is_from": "the Materials Project"}], "energy_above_that_mixture_meV_per_atom": 47}, "notes_on_the_results": {"notes": ["The magnetic order is undecided, since the lowest states are too close to rank with confidence. DFT often gives a metal weak moments that the real one lacks, so this one's may not be real."]}, "run_times": {"relaxation_and_ground_state": ["The learned potential PET-OMat, first guess at the structure, which DFT may not use (10 atoms): 9 s on 4 vCPUs (AMD EPYC).", "r²SCAN single point, 6 runs (10 atoms): from 14 s (192 k-points, light settings) to 37 s (256 k-points, spin-polarised, light settings) on 4 vCPUs (AMD EPYC), summing to 2.4 min.", "r²SCAN single point, 7 runs (spin-polarised): from 19 s (20 atoms, 96 k-points, light settings) to 73 s (40 atoms, 48 k-points, light settings) on 16 vCPUs (AMD EPYC), summing to 3.9 min.", "r²SCAN relaxation (10 atoms, 196 k-points, spin-polarised, 5 steps): 19 s on 16 vCPUs (AMD EPYC).", "r²SCAN single point, 2 runs (20 atoms, spin-polarised, light settings): 75 s (96 k-points) and 78 s (128 k-points) on 16 vCPUs (AMD EPYC).", "r²SCAN single point with band energies (20 atoms, 243 k-points, bands at 60 k-points, spin-polarised): 77 s on 16 vCPUs (AMD EPYC).", "r²SCAN single point with density of states (20 atoms, 75 k-points, 600-point k-mesh for the density of states, spin-polarised): 48 s on 16 vCPUs (AMD EPYC).", "r²SCAN+SOC single point with density of states (20 atoms, 75 k-points, 600-point k-mesh for the density of states): 1.7 min on 16 vCPUs (AMD EPYC).", "Together these used 3.0 vCPU-hours."]}}